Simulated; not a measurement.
{"formula": "TlIrCl6", "space_group": "R-3m", "property": "band gap", "method": {"name": "HSE06, without phonons or spin–orbit coupling, but for the values that name the coupling", "program": "dft", "known_error": "We have no test on such crystals, and in our tests on nine compounds of Pd, Pt or Ir without moments, none an oxide, fluoride or chloride, HSE06 missed the measured gap by 0.3 eV on average, either way."}, "notes": ["In our tests on eight semiconductors of Ru or Ir, HSE06's gaps were 0.3 eV wider than measured on average, and r²SCAN's were the nearer in six.", "The change that spin–orbit coupling makes to the gap is from HSE06 made self-consistent with it.", "In our tests on five halides of Tl or Pb, HSE06's gap with the coupling was 0.4 to 1.0 eV narrower than the measured one.", "Coordinates of k are in the reciprocal axes of the conventional cell."], "caution": "The crystal's structure or ground state is in some doubt; see the notes after the results.", "values": {"band_gap_eV": 1.82, "gap_type": "indirect", "valence_top_at": "zone-boundary point k = (0.5, 0.5, 0)", "conduction_bottom_at": "zone-boundary point k = (0, 1, 0.5)", "least_direct_gap_eV": 2.02, "least_direct_gap_at": "zone-boundary point k = (0, 1, 0.5)", "band_gap_with_spin_orbit_eV": 1.7, "gap_type_with_spin_orbit": "direct, or nearly so", "least_direct_gap_with_spin_orbit_eV": 1.7}, "structure": {"cell": {"a": 11.065, "c": 6.778}, "sites": [["Tl", "3a", 0, 0, 0], ["Ir", "3b", 0, 0, 0.5], ["Cl", "18h", 0.096, 0.904, 0.7113]], "relaxed_in": "r²SCAN+rVV10", "starting_structure": "a calculated one, made by putting other elements into a structure from the Materials Project or the Crystallography Open Database and relaxing it with the learned potential PET-OMat"}, "ground_state": {"method": "r²SCAN+rVV10", "program": "dft", "energy_above_hull_meV_per_atom": 113, "band_gap_eV": 0.91, "band_gap_with_spin_orbit_eV": 0.84, "magnetic_order": "none"}, "notes_on_the_results": {"notes": ["The remaining notes are on the crystal's structure and ground state.", "The crystal lies 113 meV per atom above another structure of this formula, one built by analogy with a form of InIrCl₆, in space group C2."]}, "run_times": {"this_property": ["HSE06 single point (8 atoms, 4×4×4 k-mesh): 10 s on 16 vCPUs (AMD EPYC).", "HSE06 single point with band energies (8 atoms, 3×3×3 k-mesh, bands at 2 k-points): 12 s on 16 vCPUs (AMD EPYC).", "HSE06+SOC single point with band energies (8 atoms, 3×3×3 k-mesh, bands at 2 k-points): 52 s on 16 vCPUs (AMD EPYC).", "Together these used 20 vCPU-minutes."]}}